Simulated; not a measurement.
{"formula": "TmCo2B2C", "space_group": "I4/mmm", "property": "phonon-limited electrical resistivity", "method": {"name": "An attempt at harmonic phonons and their coupling to the electrons by linear response in r²SCAN, without spin–orbit coupling, and then at the Boltzmann equation, whose result our own script scales to the converged plasma energy", "program": "our DFT code", "known_error": "In our tests it gave 0.35 to 1.6 times the measured resistivities of 37 compounds, and typically 0.85 times, but no crystal in those tests has 4f moments."}, "notes": ["The 4f moments of Tm, which would scatter the carriers too, are left out.", "The remaining notes are on the crystal's structure and ground state.", "Tm is calculated as trivalent, with its 4f electrons held in the core, so their moment and levels are left out. Its PAW file is pslibrary's, regenerated with an added f projector that was set by agreement with VASP.", "r²SCAN puts the magnetic metals Cr, Fe and Co too low in energy beside many of their compounds, so one that has been made can seem unstable, most of all where that element is among its competing phases.", "r²SCAN can give a metal moments that are too large, or that the real one lacks, and can choose the wrong order."], "caution": "Some of these results are doubtful; see the notes after them.", "structure": {"cell": {"a": 3.442, "c": 10.607}, "sites": [["Tm", "2a", 0, 0, 0], ["Co", "4d", 0, 0.5, 0.25], ["B", "4e", 0, 0, 0.3588], ["C", "2b", 0, 0, 0.5]], "relaxed_in": "r²SCAN", "starting_structure": "a calculated one from the Materials Project"}, "values": {"resistivity_300K_microohm_cm": null}, "ground_state": {"method": "r²SCAN", "program": "our DFT code", "energy_above_hull_meV_per_atom": 22, "magnetic_order_without_4f_moments": "antiferromagnetic"}, "notes_on_the_results": {"notes": ["No value is given. The ground state has moments, which a run in PBEsol didn't keep, and this calculation is of the crystal without them.", "The run's numbers follow all the same. They may be far off.", "Our DFT code relaxed the crystal again in r²SCAN, where its volume is 1.2% smaller and its cell's proportions change by 2%. Linear response gave its harmonic phonons and their coupling to the electrons, on a mesh that stands for a supercell 14 Å wide. The electrons' smearing of 0.4 eV, with which the phonons were calculated, can hide a weak charge-density wave. For the sums over the Fermi surface, the phonons and their coupling were interpolated onto a much denser mesh.", "By the Boltzmann equation, phonons give a perfect crystal 23.6 μΩ cm at 300 K, as the inverse of its mean conductivity. It is 20.6 in the plane of a and b, and 33.1 along c.", "Carriers, in r²SCAN: a plasma energy of 3.80 eV, 0.57 states per eV per atom at the Fermi level, and a root mean square speed of 0.32 × 10⁶ m/s. The plasma energy is a root mean square over directions. It is 4.10 in the plane of a and b, and 3.13 along c.", "Scattering: λ = 0.32, and λ_tr = 0.37 with each collision counted by how much it turns the current. Half of λ_tr comes from phonons under 28.3 meV. The lifetime, by Drude's formula, is 14.3 fs.", "In μΩ cm, the resistivity is 1207 λ_tr over the square of the plasma energy in eV, times 0.85 for how fully 300 K excites the phonons, and times 0.90 for the rest: the current favours the states that scatter least, and the bands change within kT of the Fermi level. With only the temperature and the phonons' excitation changed, as in Ziman's formula, it rises by 0.423% per K at 300 K, and falls to 2.27 μΩ cm at 77 K, where that formula errs high. Half of the resistivity at 77 K comes from phonons under 18.1 meV.", "The mean free path, weighted by the current, is 5.58 nm. A square wire 8 nm wide along a, the best of three directions at right angles, would have 29.9 μΩ cm, if its walls scatter every electron diffusely. Wires in other directions may differ: in our two tests on cubic metals, they gave up to 7% more in NiAl, and about twice as much in ReO₃.", "By Drude's formula, the resistivity is scaled from the plasma energy on the Fermi surface's mesh to the converged one. The mean free path isn't scaled, and its change with the mesh isn't given. With an eighth of the points on the mesh for the Fermi surface, the resistivity comes out 5% lower, and changes by up to 6% along single directions, and the wire's differs by 3%. That is usually mostly the coarser mesh's own error, and no error bar. The full mesh's density of states is within 3% of the converged one. The phonons' own mesh wasn't refined. At q = (0.5, 0, 0.5) in the reciprocal axes of the cell that is given, where a distortion would double the primitive cell, the phonons are merely interpolated, so an instability there could be missed."]}, "run_times": {"this_property": ["Our DFT code, r²SCAN single point, 2 runs (6 atoms): 6 s (147 k-points) and 15 s (1,600 k-points) on 4 vCPUs (Intel Xeon).", "Our DFT code, r²SCAN relaxation (6 atoms, 576 k-points, 6 steps): 11 s on 4 vCPUs (Intel Xeon).", "Our DFT code, r²SCAN DFPT electron–phonon coupling with its ground state, Boltzmann resistivity and Eliashberg equations (6 atoms, 256 k-points, 32-point q-mesh, 6,912-point fine k- and q-mesh): 27 min on 16 vCPUs (AMD EPYC).", "Together these used 7.2 vCPU-hours."]}}